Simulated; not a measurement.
{"material": "amorphous Sb₄₇Se₅₃", "family": "infrared chalcogenide glasses", "design": {"base": "Se", "second": "Sb", "second_percent": 47, "third": null, "third_percent": 0, "fourth": null, "fourth_percent": 0}, "nominal_atomic_percent": {"Sb": 47.0, "Se": 53.0}, "method": "One cell of this glass, which learned potentials quenched from the melt and DFT then relaxed. One cell's values scatter about the glass's. The melts were cooled under a load, which was chosen to bring six trial glasses near their measured densities. So fast a quench leaves more disorder than a real glass has, and the composition may really crystallise or unmix. VASP then calculated the cells in r²SCAN+rVV10 at one k-point, without spin. A cell counts as relaxed if no force is over 0.15 eV/Å. A learned potential proposes how the ions follow a strain or a field, and directions in which it slides are pinned. That can leave one cell's modulus a fifth too high. The moduli are Voigt's averages, an upper bound. Neighbours are counted within 0.4 Å of the sum of their covalent radii but not across four-membered rings, and their means are over the atoms. The mean bond length averages each kind of bond's median. The formation energy is from the elements' crystals and molecules, whose runs had their own cutoff and k-meshes, with no correction. The electrons' responses are plain r²SCAN's. The spectrum is of independent electrons on a finer mesh, with the empty bands raised by HSE06's shift. Tauc's line is fitted where α is 100,000 to 400,000 per cm. The index is at 1550 nm, from that spectrum alone. The index leaves out the defects' absorption, below the Tauc gap or under 0.25 eV in r²SCAN. A nearly gapless cell's index can be a fifth from the others'.", "check_against_measurements": {"summary": "Against measurements on chalcogenide films and glasses, this method's mean error, and its root-mean-square error in a change, were: density 3% low and 4% (32 cases, and 1 with no value); Young's modulus 14% low and 20% (32 cases); index 7% high and 11% (18 cases); dielectric constant κ 4% high and 24% (8 cases, and 2 with no value); Tauc gap 22% low and 29% (27 cases). Over amorphous materials of all sorts, they were 1% high and 2% for 50 bond lengths, and 1% high and 13% for 53 coordination numbers. Between like materials the Tauc gap did no better than predicting no change. There were too few cases to judge dielectric constant κ. No formation energy or thermal conductivity was compared.", "properties": {"density": {"bar": "met", "least_change_taken_as_resolved": "10%"}, "Young's modulus": {"bar": "missed, with an error in a change of 20%, against a bar of 13% and 44% for predicting no change", "least_change_taken_as_resolved": "22%"}, "refractive index": {"bar": "missed, with an error in a change of 11%, against a bar of 3.5% and 22% for predicting no change", "least_change_taken_as_resolved": "13%"}, "mean bond length": {"bar": "missed, with an error in a change of 2.7% among films, against a bar of 2% and 22% for predicting no change", "least_change_taken_as_resolved": "4%"}, "mean coordination number": {"bar": "missed, with an error in a change of 13% (15% among films), against a bar of 10% and 69% for predicting no change", "least_change_taken_as_resolved": "17%"}}, "failed": {"Tauc gap, between like materials": "an error in a change of 29%, against a bar of 9% and 24% for predicting no change"}}, "atoms_in_the_cell": {"Sb": 46, "Se": 52}, "density_g_per_cm3": 5.278, "youngs_modulus_gpa": 20.56, "mean_coordination": 2.612, "mean_bond_length_angstrom": 2.683, "formation_energy_ev_per_atom": -0.144, "bulk_modulus_gpa": 17.488, "shear_modulus_gpa": 7.883, "failures": [], "structure_from_the_learned_potential": {"cubic_cell_side_angstrom": 14.353, "positions_angstrom": {"Sb": [[12.758, 8.762, 13.402], [13.608, 7.69, 4.557], [13.815, 0.981, 0.429], [13.105, 1.299, 9.252], [12.178, 5.314, 10.048], [0.111, 4.949, 7.169], [9.365, 0.692, 11.722], [6.22, 6.558, 14.025], [4.755, 12.86, 1.241], [9.126, 7.171, 1.736], [4.521, 11.202, 5.214], [2.661, 1.593, 3.221], [1.896, 11.865, 14.143], [9.469, 3.033, 5.799], [12.641, 1.239, 4.516], [13.901, 11.872, 3.11], [9.66, 13.459, 4.202], [12.8, 4.819, 0.735], [8.565, 12.809, 10.069], [4.246, 5.97, 9.271], [1.326, 9.975, 7.328], [10.654, 7.532, 7.278], [13.611, 8.716, 10.609], [9.342, 4.32, 12.911], [6.579, 1.893, 2.016], [13.582, 12.078, 7.109], [4.39, 9.948, 9.318], [7.38, 9.276, 6.511], [4.658, 11.906, 11.503], [5.487, 3.143, 5.919], [7.187, 3.768, 9.891], [10.366, 9.993, 12.342], [13.967, 12.49, 11.253], [2.585, 7.836, 12.395], [3.258, 7.839, 3.267], [2.529, 2.318, 8.308], [6.318, 13.844, 8.475], [11.85, 10.916, 10.009], [10.779, 12.092, 14.269], [8.047, 5.446, 4.998], [8.21, 13.595, 13.945], [6.599, 9.62, 0.851], [2.289, 5.128, 1.255], [9.904, 10.57, 4.396], [1.545, 2.063, 13.072], [1.353, 9.671, 4.422]], "Se": [[0.624, 13.788, 8.877], [11.84, 4.552, 7.497], [2.041, 13.77, 12.4], [13.564, 7.975, 7.19], [10.328, 3.591, 10.517], [12.448, 0.199, 11.687], [6.997, 11.84, 5.707], [13.621, 11.506, 13.902], [5.052, 0.008, 3.335], [7.068, 11.927, 1.971], [7.329, 2.449, 12.157], [1.538, 10.044, 11.143], [10.585, 7.444, 9.861], [1.594, 13.419, 1.861], [11.843, 2.659, 14.127], [0.453, 5.366, 4.643], [14.325, 2.552, 2.471], [11.846, 13.828, 2.666], [12.431, 10.537, 4.943], [6.961, 9.816, 8.999], [7.611, 1.768, 8.276], [1.943, 6.364, 10.302], [8.051, 6.425, 7.386], [3.464, 11.942, 7.48], [4.631, 3.696, 10.469], [9.934, 10.108, 7.345], [1.188, 7.535, 1.573], [10.949, 3.066, 3.709], [4.78, 14.315, 10.462], [4.984, 8.488, 11.819], [4.005, 5.266, 13.533], [7.225, 11.495, 11.914], [3.294, 2.263, 0.767], [7.75, 6.221, 11.954], [0.641, 4.807, 13.599], [4.033, 9.452, 1.309], [4.706, 8.7, 5.84], [3.187, 4.71, 7.22], [0.175, 3.087, 10.349], [0.505, 13.271, 5.124], [11.554, 6.186, 13.175], [7.69, 4.923, 1.252], [0.476, 2.345, 6.661], [10.225, 6.568, 3.992], [10.895, 14.25, 6.307], [10.406, 10.236, 1.663], [8.933, 1.062, 1.364], [4.101, 1.056, 6.518], [5.71, 0.319, 13.981], [7.152, 8.28, 2.983], [4.19, 3.755, 3.733], [7.42, 1.66, 4.697]]}}, "structure_relaxed_by_dft": {"cubic_cell_side_angstrom": 14.508, "positions_angstrom": {"Sb": [[12.867, 8.605, 13.403], [13.744, 8.083, 4.573], [13.873, 1.024, 0.546], [13.327, 1.198, 9.387], [12.319, 5.26, 10.06], [0.122, 5.16, 7.113], [9.472, 0.609, 11.937], [6.37, 6.621, 14.115], [4.843, 13.052, 1.279], [9.229, 7.361, 1.715], [4.723, 11.305, 5.197], [2.588, 1.718, 3.215], [1.884, 12.18, 0.001], [9.446, 3.173, 5.829], [12.67, 1.231, 4.746], [13.771, 12.067, 3.275], [9.652, 13.63, 4.422], [12.966, 4.87, 0.782], [8.596, 12.79, 10.4], [4.303, 5.842, 9.392], [1.532, 10.297, 7.297], [10.908, 7.58, 7.271], [13.713, 8.617, 10.575], [9.416, 4.347, 12.916], [6.632, 1.954, 2.134], [14.02, 12.508, 7.282], [4.536, 9.875, 9.497], [7.444, 9.22, 6.71], [4.606, 11.955, 11.588], [5.38, 3.258, 6.037], [7.194, 3.573, 9.881], [10.542, 10.017, 12.441], [14.248, 12.495, 11.355], [2.56, 7.854, 12.449], [3.111, 7.934, 3.321], [2.377, 2.333, 8.224], [6.442, 13.803, 8.674], [12.088, 10.968, 10.184], [11.075, 12.049, 14.428], [8.153, 5.629, 4.959], [8.343, 13.755, 14.253], [6.529, 9.68, 0.956], [2.345, 5.247, 1.169], [10.005, 10.723, 4.616], [1.519, 1.994, 13.337], [1.422, 10.004, 4.392]], "Se": [[0.996, 14.252, 8.875], [11.979, 4.656, 7.503], [2.316, 13.996, 12.773], [13.674, 8.173, 7.201], [10.381, 3.626, 10.524], [12.778, 0.124, 11.77], [7.185, 11.874, 5.9], [13.79, 11.596, 13.803], [4.999, 0.098, 3.345], [6.93, 11.905, 2.276], [7.484, 2.405, 12.236], [1.516, 9.944, 11.133], [10.775, 7.549, 9.849], [1.426, 13.723, 1.974], [12.01, 2.76, 14.213], [0.385, 5.709, 4.603], [14.411, 2.633, 2.544], [11.82, 14.011, 2.849], [12.535, 10.881, 5.283], [7.111, 9.796, 9.221], [7.739, 1.551, 8.352], [2.01, 6.218, 10.458], [8.195, 6.468, 7.408], [3.573, 12.049, 7.454], [4.631, 3.435, 10.382], [9.987, 10.197, 7.322], [1.12, 7.602, 1.57], [11.017, 3.109, 3.838], [4.784, 14.341, 10.552], [4.971, 8.577, 11.899], [4.14, 5.363, 13.636], [7.133, 11.589, 12.192], [3.299, 2.356, 0.746], [7.766, 6.187, 11.952], [0.616, 4.865, 13.758], [3.972, 9.419, 1.274], [4.744, 8.815, 5.832], [3.2, 4.866, 7.229], [0.036, 3.21, 10.312], [0.476, 13.577, 5.109], [11.547, 6.271, 13.452], [7.899, 5.055, 1.149], [0.544, 2.63, 6.371], [10.374, 6.615, 3.903], [10.959, 14.482, 6.496], [11.152, 10.37, 1.823], [8.993, 1.034, 1.552], [4.117, 1.082, 6.614], [5.899, 0.266, 14.153], [7.19, 8.289, 3.028], [4.174, 3.855, 3.794], [7.392, 1.779, 4.774]]}}, "run_times": ["melt and quench on a learned NEP in LAMMPS, and an anneal on PET-MAD-S 1.6, 6 runs (98 to 102 atoms): 684 to 1,427 s each on 4 vCPUs (AMD EPYC, Intel Xeon).", "r²SCAN+rVV10 relaxation in VASP, 5 runs (98 to 102 atoms): 495 to 1,162 s each on 16 vCPUs (AMD EPYC, Intel Xeon).", "r²SCAN response to a field in VASP, 3 runs (98 to 102 atoms): 1,680 to 2,745 s each on 16 vCPUs (AMD EPYC).", "r²SCAN+rVV10 force constants in VASP, 3 runs (98 to 102 atoms): 375 to 525 s each on 16 vCPUs (AMD EPYC, Intel Xeon).", "r²SCAN+rVV10 elastic constants in VASP, 5 runs (98 to 102 atoms): 613 to 961 s each on 16 vCPUs (AMD EPYC, Intel Xeon).", "HSE06 levels in VASP, 3 runs (98 to 102 atoms): 153 to 184 s each on 16 vCPUs (AMD EPYC, Intel Xeon).", "r²SCAN optical spectrum in VASP, 3 runs (98 to 102 atoms): 559 to 777 s each on 16 vCPUs (AMD EPYC)."]}